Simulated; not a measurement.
{"formula": "KHC3O2", "space_group": "P2_1/c", "property": "band gap under pressure", "method": {"name": "r²SCAN, from cells of slightly less and more volume with the shape and atoms relaxed, at 0 K", "program": "dft", "known_error": "In our tests of r²SCAN on nine mostly stiff crystals without moments, the gap's dE/d ln V was on average 1.0 eV from the measured one and its dE/dP 7 meV per GPa, though a soft crystal's error per GPa can be many times that."}, "notes": ["The remaining notes are on the crystal's structure and ground state.", "The gap in r²SCAN is typically 20 to 30% too narrow, by our tests."], "caution": "Some of these results are doubtful; see the notes after them.", "structure": {"cell": {"a": 3.93, "b": 11.183, "c": 8.36, "beta": 103.4}, "sites": [["K", "4e", 0.2435, 0.1642, 0.46], ["H", "4e", 0.3204, 0.6546, 0.6852], ["C", "4e", 0.3001, 0.6055, 0.4348], ["C", "4e", 0.4025, 0.5894, 0.6053], ["C", "4e", 0.4057, 0.5103, 0.3226], ["O", "4e", 0.1316, 0.6951, 0.367], ["O", "4e", 0.3172, 0.5278, 0.17]], "relaxed_in": "r²SCAN", "starting_structure": "a measured one from the Crystallography Open Database"}, "values": {"gap_slope_with_pressure_meV_per_GPa": -1.2, "gap_slope_with_log_volume_eV": 0.02, "least_direct_gap_slope_with_log_volume_eV": 0.07, "hydrostatic_bulk_modulus_GPa": 20.4}, "ground_state": {"method": "r²SCAN", "program": "dft", "energy_above_hull_meV_per_atom": 223, "band_gap_eV": 2.01, "magnetic_order": "none"}, "notes_on_the_results": {"notes": ["With 2% less and more volume (steps of 0.02 in ln V), and the shape and atoms relaxed, the pressure changes by +0.42 and −0.39 GPa, which is a bulk modulus of 20.4 GPa. Each 1% of volume changes a by 0.81%, b by 0.09% and c by 0.15%, and the angles too.", "The r²SCAN gap changes by −1 meV when squeezed and by 0 meV when stretched, so dE/d ln V is 0.02 eV and dE/dP is −1.2 meV per GPa.", "The least direct gap changes by −1 meV when squeezed and by +2 meV when stretched, so its dE/d ln V is 0.07 eV and its dE/dP is −3.7 meV per GPa.", "A slope of under 1 eV in the volume is within the method's error, so even its sign is unsure."]}, "run_times": {"this_property": ["r²SCAN relaxation in a fixed cell, 7 runs (28 atoms, 120 k-points): from 15 s (4 steps) to 30 s (7 steps) on 16 vCPUs (AMD EPYC), summing to 2.7 min.", "r²SCAN single point with band energies, 3 runs (28 atoms, 24 k-points): from 8 s (bands at 50 k-points) to 9 s (bands at 51 k-points) on 16 vCPUs (AMD EPYC), summing to 26 s.", "Together these used 51 vCPU-minutes."]}}